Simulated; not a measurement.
{"material": "amorphous SiO₂/largely crystalline HfO₂ with an oxide layer of 50% Mg and 50% Po, at 10.9×10¹⁴ cations/cm²", "family": "thinner and thicker dipole layers between amorphous silica and largely crystalline hafnia", "design": {"dopant": "Mg", "codopant": "Po", "share": 50, "cations": 12}, "added_cations_1e14_per_cm2": {"Mg": 5.44, "Po": 5.44}, "method": "Learned potentials made this structure. NEP89 quenched the two films, and PET-MAD relaxed them, and then, with every mass set to 25 u, melted the middle of the stack at 5000 K, held it at 3200 K for 4.5 ps, cooled it to 1400 K in 9 ps and then to 100 K, and relaxed it. r²SCAN at 500 eV (PAW, Γ point, dipole correction) then relaxed it for up to 12 steps, towards 0.12 eV/Å. Atoms tagged 0 stayed where the potentials put them, and those tagged 2 moved as one body. The undoped stacks' and crystalline oxides' values were calculated beforehand in the DFT code, with the same PAW files. A threshold shift is the vacuum step of a blank, which is the same stack with a layer of HfO₂, less this stack's. The blank's layer has as many cations as this one. What HSE06 adds to the blank is taken from a blank with eight. No cell was tested for whether bonds still join the silica to the hafnia.", "check_against_measurements": "At this dose the method failed its check. With La, Al and Y, mean shifts from the blank were 0.37 V off, where predicting no shift gives 0.29, though the three came out in the measured order. From the stack with no layer, which wasn't the check's zero, they were 0.20 V off. The measured values were interpolated or scaled from other doses, and the other elements and quantities are unchecked at this one. Measured with Mg alone, in other stacks: −0.2 V (Ritzenthaler et al., ICICDT 2015) and −0.5 V (Sato et al., VLSI Symposium 2008), both at unknown doses. No measured shift was compared for Po.", "limits": "There is no silicon channel, gate metal or fixed charge, and the layer was put at the interface by hand. The potentials have no explicit long-range electrostatics. PET-MAD's energies favour large dipoles more than r²SCAN's do, so it probably exaggerates differences between layers. The slab's free faces can set its gap. The melt's height is fixed by an assumed volume for each oxide, which the added thickness mostly repeats.", "note": "This is one small glass. Its step scatters from glass to glass by 0.6 to 1.2 V, depending on the layer, so only the mean of many is a prediction. A state's shares are as the DFT code divides it among the atoms, and another division would give other shares.", "zero_of_the_shifts": "The blank only adds HfO₂ to HfO₂, which should shift nothing, yet its vacuum step lies 0.41 ± 0.05 V from that of the stack with no layer, for an unknown cause. So the zero of these shifts is unsure by about that much, and those from the blank were mostly more negative than the measured ones.", "threshold_shift_of_all_cells_V": {"mean": -0.661, "standard_error": 0.072, "cells": 127, "mean_from_the_stack_with_no_layer": -0.252}, "r2SCAN": {"vacuum_step_hafnia_less_silica_eV": -1.11, "slab_gap_eV": 3.632, "highest_filled_state_shares": {"Si": 0.02, "O": 0.91, "Hf": 0.01, "Mg": 0.01, "Po": 0.05}, "lowest_empty_state_shares": {"Si": 0.01, "O": 0.49, "Hf": 0.02, "Mg": 0.02, "Po": 0.46}, "threshold_shift_V": -0.688, "largest_force_left_eV_per_angstrom": 0.087, "dopants": {"Mg": {"effective_coordination_number": 4.07, "oxygen_bond_angstrom": 2.035, "share_of_its_oxygens_on_Si": 0.53, "share_of_its_oxygens_on_Hf": 0.42}, "Po": {"effective_coordination_number": 4.08, "oxygen_bond_angstrom": 2.119, "share_of_its_oxygens_on_Si": 0.3, "share_of_its_oxygens_on_Hf": 0.45}}, "Si_O_Si_bridges": 39, "oxygens_on_one_Si": 18, "O_O_bonds": 0}, "structure_from_the_learned_potentials": {"cell_angstrom": [10.5, 10.5, 31.0], "elements": "Si O Si O O O O Si Si Si O Si Si O O O O O Si O O O Si Si O O Si O O Si Si O Si O O O O O Si O O Si O O O O O Si Si O O O O Si Si O O O O O O Si Si O O O O Si O Si O O O Hf Hf O Hf Hf O Hf Hf O O O O O O O O O Hf Hf Hf O O O O O O O Hf Hf Hf Hf O O O O Hf O O O Hf O O Hf O O O O O Hf O O O O O Hf O O O O Hf O Hf Hf Hf Hf O O O O O Hf O O O Mg O Po Mg O O Po O O Mg O O Po Mg Mg O O O Po O Po O O Mg Po O O", "tags": "111110010000110110011101010101100001001110000101001011000001110010111011222111211211211111222111121211121212111112122212112122121112111112111221111111111111111111111111111111", "positions_angstrom": [[6.364, 6.955, 9.973], [0.51, 9.045, 12.061], [1.738, 4.371, 11.094], [7.088, 1.097, 18.592], [7.275, 0.372, 10.293], [4.228, 0.771, 6.394], [3.615, 0.023, 8.749], [9.912, 6.036, 10.375], [8.544, 1.323, 6.51], [1.654, 8.799, 7.014], [7.317, 7.693, 6.491], [6.32, 3.353, 6.546], [8.617, 4.187, 14.135], [8.959, 4.725, 10.14], [10.498, 6.438, 8.935], [6.616, 5.87, 11.147], [3.682, 8.25, 13.599], [3.289, 8.769, 6.845], [4.272, 9.977, 7.364], [6.583, 8.455, 10.438], [1.747, 3.491, 12.464], [3.155, 3.018, 17.675], [1.027, 1.058, 6.225], [5.749, 3.05, 9.547], [3.034, 5.487, 8.411], [4.816, 2.09, 10.457], [7.544, 6.204, 7.134], [9.026, 7.127, 11.053], [8.376, 9.32, 8.374], [5.655, 0.688, 17.843], [7.7, 4.647, 11.133], [3.107, 3.1, 7.52], [0.102, 6.146, 7.356], [7.594, 2.522, 5.961], [7.888, 10.376, 6.094], [2.069, 10.189, 14.214], [9.104, 5.886, 6.827], [1.35, 9.315, 8.556], [4.036, 2.543, 16.373], [9.772, 0.111, 10.297], [2.51, 5.884, 14.172], [2.081, 4.222, 8.055], [1.308, 1.248, 7.831], [0.946, 4.78, 7.048], [2.177, 1.953, 5.447], [0.916, 0.073, 17.883], [8.712, 1.345, 8.154], [6.688, 9.762, 11.348], [7.343, 9.203, 7.094], [6.665, 4.953, 6.554], [7.006, 3.268, 10.592], [1.139, 9.95, 5.967], [5.44, 10.375, 12.117], [3.991, 5.58, 9.658], [8.544, 0.18, 9.278], [5.803, 9.532, 7.486], [6.145, 2.661, 8.024], [0.892, 7.412, 6.706], [7.179, 6.339, 8.713], [8.121, 4.588, 12.661], [1.551, 3.745, 9.574], [0.474, 10.493, 11.401], [2.012, 0.276, 8.942], [4.918, 3.121, 5.709], [3.129, 5.26, 10.997], [10.025, 1.533, 5.865], [1.752, 0.546, 10.504], [7.543, 9.188, 14.266], [5.11, 4.49, 9.372], [3.613, 2.255, 6.22], [4.748, 6.985, 9.723], [7.717, 9.342, 12.587], [2.137, 9.65, 23.704], [9.143, 7.978, 24.834], [0.404, 5.542, 23.226], [5.783, 7.214, 19.319], [9.106, 2.586, 22.572], [1.962, 1.691, 13.692], [9.152, 4.552, 23.731], [3.992, 6.098, 19.045], [5.76, 7.958, 21.174], [7.394, 6.733, 24.962], [9.156, 2.016, 16.767], [7.426, 1.106, 22.427], [5.641, 1.586, 24.408], [2.994, 8.612, 16.037], [9.033, 2.628, 13.817], [8.923, 7.16, 19.211], [3.847, 1.507, 13.209], [4.453, 3.844, 15.563], [3.884, 0.251, 24.241], [7.385, 0.25, 24.253], [5.64, 7.987, 24.828], [4.875, 4.043, 12.719], [3.887, 3.685, 22.113], [4.703, 6.233, 17.205], [2.452, 1.986, 20.609], [3.895, 9.173, 25.544], [7.538, 8.92, 21.552], [9.144, 1.582, 24.424], [7.49, 0.293, 20.508], [0.539, 4.419, 19.998], [4.013, 0.245, 20.654], [3.904, 5.545, 23.224], [3.906, 6.415, 21.224], [2.142, 1.586, 24.406], [7.362, 6.286, 21.239], [2.132, 7.08, 23.027], [3.927, 3.056, 19.601], [3.814, 1.133, 22.496], [9.06, 4.567, 19.555], [6.175, 8.646, 14.88], [2.155, 2.584, 22.615], [5.654, 4.559, 23.721], [3.942, 8.913, 21.634], [0.382, 0.248, 24.251], [5.634, 7.079, 23.022], [3.893, 6.731, 24.965], [5.487, 1.85, 16.698], [0.389, 9.168, 25.553], [5.429, 1.979, 20.767], [8.587, 2.769, 18.538], [7.383, 9.171, 25.553], [2.49, 4.647, 19.574], [2.153, 4.556, 23.723], [0.394, 6.728, 24.971], [2.371, 9.786, 19.947], [7.408, 5.543, 23.224], [0.434, 6.207, 21.201], [5.214, 4.538, 19.46], [7.399, 3.643, 22.234], [5.642, 9.651, 23.692], [6.035, 4.899, 16.27], [0.387, 1.268, 22.476], [7.457, 5.847, 19.063], [9.187, 7.861, 20.996], [5.658, 2.705, 22.643], [2.139, 7.982, 24.833], [7.212, 4.085, 17.908], [5.734, 9.83, 20.162], [0.403, 3.687, 21.896], [9.146, 7.075, 23.026], [9.137, 9.646, 23.707], [2.255, 7.903, 21.051], [0.37, 1.073, 12.619], [8.808, 1.971, 20.484], [2.389, 7.395, 19.083], [1.693, 8.636, 17.608], [7.723, 0.216, 14.833], [4.422, 5.988, 13.211], [9.37, 8.187, 12.509], [9.099, 9.801, 19.799], [0.971, 2.722, 15.136], [9.565, 1.141, 15.033], [7.458, 4.1, 15.191], [4.334, 1.058, 18.771], [1.382, 2.052, 17.169], [0.556, 7.625, 16.265], [8.804, 8.187, 14.473], [0.508, 0.284, 19.909], [1.074, 4.518, 14.155], [9.212, 6.831, 15.884], [3.052, 1.434, 15.72], [5.724, 6.107, 14.68], [0.608, 5.508, 11.364], [5.557, 2.11, 12.412], [9.789, 5.212, 14.625], [1.666, 7.987, 14.458], [7.438, 6.537, 16.993], [0.45, 8.889, 21.2], [5.91, 7.861, 16.821], [4.178, 9.892, 14.817], [0.256, 2.897, 18.663], [5.479, 9.732, 17.219]]}, "structure_after_r2SCAN": {"cell_angstrom": [10.5, 10.5, 31.0], "elements": "Si O Si O O O O Si Si Si O Si Si O O O O O Si O O O Si Si O O Si O O Si Si O Si O O O O O Si O O Si O O O O O Si Si O O O O Si Si O O O O O O Si Si O O O O Si O Si O O O Hf Hf O Hf Hf O Hf Hf O O O O O O O O O Hf Hf Hf O O O O O O O Hf Hf Hf Hf O O O O Hf O O O Hf O O Hf O O O O O Hf O O O O O Hf O O O O Hf O Hf Hf Hf Hf O O O O O Hf O O O Mg O Po Mg O O Po O O Mg O O Po Mg Mg O O O Po O Po O O Mg Po O O", "tags": "111110010000110110011101010101100001001110000101001011000001110010111011222111211211211111222111121211121212111112122212112122121112111112111221111111111111111111111111111111", "positions_angstrom": [[6.365, 6.96, 9.965], [0.578, 9.03, 12.018], [1.755, 4.382, 11.085], [7.245, 1.172, 18.461], [7.273, 0.389, 10.282], [4.228, 0.771, 6.394], [3.615, 0.023, 8.749], [9.924, 6.029, 10.37], [8.544, 1.323, 6.51], [1.654, 8.799, 7.014], [7.317, 7.693, 6.491], [6.32, 3.353, 6.546], [8.67, 4.207, 14.105], [8.973, 4.724, 10.123], [10.498, 6.438, 8.935], [6.616, 5.879, 11.14], [3.788, 8.264, 13.501], [3.289, 8.769, 6.845], [4.272, 9.977, 7.364], [6.597, 8.456, 10.429], [1.792, 3.495, 12.443], [3.266, 3.03, 17.559], [1.027, 1.058, 6.225], [5.766, 3.059, 9.54], [3.034, 5.487, 8.411], [4.857, 2.067, 10.44], [7.544, 6.204, 7.134], [9.031, 7.11, 11.057], [8.376, 9.32, 8.374], [5.82, 0.777, 17.703], [7.718, 4.671, 11.124], [3.107, 3.1, 7.52], [0.102, 6.146, 7.356], [7.594, 2.522, 5.961], [7.888, 10.376, 6.094], [2.128, 10.199, 14.172], [9.104, 5.886, 6.827], [1.35, 9.315, 8.556], [4.147, 2.596, 16.25], [9.769, 0.096, 10.304], [2.582, 5.889, 14.172], [2.081, 4.222, 8.055], [1.308, 1.248, 7.831], [0.946, 4.78, 7.048], [2.177, 1.953, 5.447], [1.05, 0.144, 17.765], [8.712, 1.345, 8.154], [6.736, 9.757, 11.337], [7.343, 9.203, 7.094], [6.665, 4.953, 6.554], [7.022, 3.289, 10.583], [1.139, 9.95, 5.967], [5.529, 10.346, 12.176], [3.993, 5.587, 9.652], [8.544, 0.18, 9.278], [5.803, 9.532, 7.486], [6.145, 2.661, 8.024], [0.892, 7.412, 6.706], [7.179, 6.339, 8.713], [8.149, 4.63, 12.645], [1.557, 3.748, 9.574], [0.492, 10.492, 11.386], [2.012, 0.276, 8.942], [4.918, 3.121, 5.709], [3.143, 5.272, 10.995], [10.025, 1.533, 5.865], [1.757, 0.568, 10.498], [7.637, 9.272, 14.19], [5.106, 4.489, 9.378], [3.613, 2.255, 6.22], [4.75, 6.993, 9.72], [7.832, 9.365, 12.516], [2.314, 9.71, 23.556], [9.32, 8.039, 24.686], [0.581, 5.602, 23.078], [5.943, 7.285, 19.162], [9.28, 2.657, 22.443], [2.041, 1.682, 13.638], [9.33, 4.613, 23.583], [4.128, 6.18, 18.909], [5.916, 8.025, 21.029], [7.571, 6.794, 24.814], [9.258, 2.096, 16.66], [7.589, 1.179, 22.287], [5.818, 1.647, 24.26], [3.156, 8.65, 15.959], [9.166, 2.683, 13.747], [9.11, 7.262, 19.065], [3.902, 1.504, 13.094], [4.524, 3.927, 15.466], [4.061, 0.311, 24.093], [7.562, 0.311, 24.105], [5.818, 8.047, 24.68], [4.958, 4.019, 12.673], [4.061, 3.757, 21.952], [4.796, 6.333, 17.055], [2.609, 2.029, 20.48], [4.073, 9.233, 25.396], [7.7, 8.99, 21.424], [9.321, 1.643, 24.276], [7.647, 0.354, 20.378], [0.713, 4.502, 19.87], [4.169, 0.3, 20.518], [4.081, 5.606, 23.076], [4.09, 6.485, 21.068], [2.32, 1.647, 24.258], [7.531, 6.348, 21.081], [2.309, 7.14, 22.879], [4.078, 3.116, 19.469], [4.001, 1.207, 22.356], [9.267, 4.66, 19.385], [6.257, 8.694, 14.748], [2.335, 2.65, 22.482], [5.831, 4.619, 23.573], [4.104, 8.984, 21.508], [0.56, 0.309, 24.103], [5.811, 7.139, 22.874], [4.07, 6.792, 24.817], [5.625, 1.954, 16.569], [0.566, 9.229, 25.405], [5.596, 2.048, 20.62], [8.746, 2.847, 18.435], [7.56, 9.232, 25.405], [2.652, 4.711, 19.428], [2.33, 4.617, 23.575], [0.571, 6.788, 24.823], [2.503, 9.875, 19.829], [7.586, 5.603, 23.076], [0.618, 6.268, 21.058], [5.335, 4.588, 19.215], [7.574, 3.711, 22.09], [5.82, 9.712, 23.544], [6.13, 4.934, 16.223], [0.562, 1.33, 22.324], [7.649, 5.948, 18.939], [9.369, 7.964, 20.867], [5.833, 2.762, 22.504], [2.317, 8.042, 24.685], [7.387, 4.172, 17.812], [5.896, 9.889, 20.031], [0.58, 3.752, 21.756], [9.324, 7.136, 22.878], [9.314, 9.706, 23.559], [2.398, 7.992, 20.928], [0.394, 1.05, 12.62], [8.972, 2.04, 20.36], [2.523, 7.469, 18.962], [1.826, 8.724, 17.518], [7.778, 0.316, 14.708], [4.493, 5.953, 13.206], [9.447, 8.186, 12.482], [9.287, 9.904, 19.694], [1.049, 2.702, 15.091], [9.643, 1.191, 14.958], [7.488, 4.039, 15.122], [4.496, 1.108, 18.634], [1.522, 2.063, 17.074], [0.682, 7.69, 16.187], [8.922, 8.312, 14.457], [0.674, 0.419, 19.79], [1.134, 4.522, 14.164], [9.321, 6.922, 15.851], [3.202, 1.466, 15.588], [5.869, 6.124, 14.587], [0.62, 5.512, 11.364], [5.611, 2.11, 12.354], [9.834, 5.242, 14.612], [1.785, 8.023, 14.404], [7.55, 6.6, 16.873], [0.615, 8.966, 21.134], [6.023, 7.928, 16.746], [4.298, 9.884, 14.683], [0.428, 2.882, 18.61], [5.668, 9.831, 17.05]]}, "run_times": ["melt and quench of 2 cells with the learned potential PET-MAD, 64 runs (174 atoms): 2,159 to 5,844 s each on 4 vCPUs (AMD EPYC, Intel Xeon).", "r²SCAN relaxation, 128 runs (174 atoms): 508 to 2,954 s each on 16 vCPUs (AMD EPYC, Intel Xeon).", "HSE06 single point, 4 runs (174 atoms): 959 to 1,443 s each on 16 vCPUs (AMD EPYC)."]}